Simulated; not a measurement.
{"formula": "CsLi2CeCl6", "space_group": "R-3", "property": "electric field gradients and quadrupole couplings", "method": {"name": "r²SCAN+U (U = 1 eV on Ce)", "program": "dft", "known_error": "In our tests on 74 crystals, none a known magnet or with a U, 83 quadrupole couplings lay typically 10% from the measured ones, but small ones can be far off, and in four salts with nearly degenerate d orbitals Fe's Mössbauer splittings were mostly 1.6 to 3 times too large."}, "notes": ["The gradients are for atoms at rest. Vzz is the tensor's principal value of largest size. A coupling is the size of eQVzz/h, for the isotope's tabulated quadrupole moment Q (Stone, IAEA, INDC(NDS)-0833, 2021).", "Spin–orbit coupling is left out, which can move the gradients at and beside Ce. In our tests it moved some heavy elements' by next to nothing, and Bi's in Bi₂Se₃ by over half.", "The gradients are those of the magnetic state, whose order, uneven filling of the orbitals or slight distortion can give a site a gradient or an asymmetry that the structure's symmetry forbids. Where it makes a site's atoms differ, the largest is given. An NQR line leaves out the hyperfine field of that order, which would split it.", "The remaining notes are on the crystal's structure and ground state.", "In our tests on UO₂, CeO₂ and CeF₃, the gap in r²SCAN+U was about 1 to 3 eV too narrow (against the measured gaps in Chen and Kaltsoyannis, J. Phys. Chem. C 126, 11426, 2022; Lukens et al., Chemical Science, 2023; and Itoh et al., Journal of Luminescence, 2009).", "r²SCAN+U can choose the wrong magnetic order, or give one to a crystal that really has none."], "caution": "The crystal's structure or ground state is in some doubt; see the notes after the results.", "values": {"sites": {"Cs": {"Vzz_1e21_V_per_m2": -8.73, "asymmetry": 0.0, "isotope": "133Cs", "quadrupole_coupling_size_MHz": 0.724, "highest_NQR_line_MHz": 0.155}, "Li": {"Vzz_1e21_V_per_m2": 0.005, "asymmetry": 0.0, "isotope": "7Li", "quadrupole_coupling_size_MHz": 0.0048, "highest_NQR_line_MHz": 0.0024}, "Ce": {"Vzz_1e21_V_per_m2": null}, "Cl": {"Vzz_1e21_V_per_m2": 1.04, "asymmetry": 0.71, "Vzz_axis": "towards a neighbouring Ce", "isotope": "35Cl", "quadrupole_coupling_size_MHz": 2.06, "highest_NQR_line_MHz": 1.11}}}, "structure": {"cell": {"a": 6.733, "c": 24.96}, "sites": [["Cs", "3a", 0, 0, 0], ["Li", "6c", 0, 0, 0.1717], ["Ce", "3b", 0, 0, 0.5], ["Cl", "18f", 0.0012, 0.3503, 0.442]], "relaxed_in": "r²SCAN+U (U = 1 eV on Ce)", "starting_structure": "a calculated one from the Alexandria database"}, "ground_state": {"method": "r²SCAN+U", "program": "dft", "energy_above_hull_meV_per_atom": 41, "magnetic_order": "ferromagnetic", "kind_of_order_is_decided_in_this_method": false}, "notes_on_the_results": {"notes": ["In 10²¹ V/m², Vzz comes out as +6.31 (asymmetry 0.00) at Ce. That isn't given as a value, since the f shell may be partly filled, and this calculation can't be relied on for which of its orbitals are filled.", "By Löwdin's projections, Cl's p orbital along the axis of Vzz holds 1.80 electrons, and the two across it 1.88 each on average. These counts move charge from anions to cations, so they compare only between sites with like neighbours, and to about 0.03 electron. In our tests an imbalance of under 0.2 electron followed the gradient poorly.", "The remaining notes are on the crystal's structure and ground state.", "The magnetic order is undecided, since the lowest states are too close to rank with confidence.", "The electrons with a U may settle in several states, and this is the lowest that a search found in this cell."]}, "run_times": {"this_property": ["r²SCAN+U single point with electric field gradients (10 atoms, 196 k-points, spin-polarised): 30 s on 16 vCPUs (Intel Xeon).", "r²SCAN+U single point (10 atoms, 196 k-points, spin-polarised): 40 s on 16 vCPUs (Intel Xeon).", "Together these used 19 vCPU-minutes."]}}